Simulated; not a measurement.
{"formula": "LaMoO4", "space_group": "P4/nbm", "property": "infrared spectrum", "method": {"name": "r²SCAN+U (U = 2.7 eV on Mo), from the harmonic vibrations at Γ and the Born charges, with those charges from Berry phases, and with the electronic permittivity in HSE06", "program": "dft", "known_error": "In our tests of r²SCAN on 200 measured infrared and Raman lines of 41 crystals, half of the frequencies were within 1.6% and nine in ten within 7%, soft ones worst, but no intensity was compared with a measurement; none of those tests was on a magnet."}, "notes": ["In our tests HSE06's electronic permittivity was 5% below the measured one in MnO, and 7 to 25% below PBEsol+U's in four oxides.", "By symmetry, the optical modes are 2A1g + B1g + 3B2g + 5Eg, seen in Raman spectra alone; 3A2u + 4Eu, seen in infrared spectra alone; and A1u + 2A2g + 2B1u + B2u, seen in neither.", "Only a few kinds of bond are examined in naming a mode's motion, so it may also stretch others.", "The magnetic order has less symmetry than the atoms, and the modes are averaged over its domains, so any splitting that it causes is left out.", "The lines are at their harmonic, transverse frequencies. Stability away from Γ wasn't calculated. Intensities are areas, averaged over directions and for a mole of the formula as it's written. A relative one has the largest as 100, and is null where symmetry forbids the line. Brackets give the direction of the field that is absorbed. Only the main shares of the kinetic energy are given.", "The remaining notes are on the crystal's structure and ground state.", "The gap in r²SCAN+U may be too narrow, but a U on Mo or W can also open a gap in a crystal that is really a metal.", "r²SCAN+U can choose the wrong magnetic order, or give one to a crystal that really has none.", "A U can give moments to a compound with one d electron that really has none, as it does the metal SrVO₃, and VO₂, whose ions really pair."], "caution": "Some of these results are doubtful; see the notes after them.", "structure": {"origin_choice": 2, "cell": {"a": 5.697, "c": 5.173}, "sites": [["La", "2a", 0.25, 0.25, 0], ["Mo", "2d", 0.75, 0.25, 0.5], ["O", "8m", 0.0773, 0.9227, 0.2626]], "relaxed_in": "r²SCAN+U (U = 2.7 eV on Mo)", "starting_structure": "a calculated one from the Alexandria database"}, "values": {"infrared_active_lines": 7, "strongest_line_cm-1": 587, "its_intensity_km_per_mol": 2207, "total_intensity_km_per_mol": 6801, "highest_polar_longitudinal_frequency_cm-1": 853, "lines": [{"frequency_cm-1": 19, "symmetry": "Eg", "relative_intensity": null, "raman_active": true, "kinetic_energy": "Mo 67%, O 27%", "motion": "shifts MoO₄ groups"}, {"frequency_cm-1": 31, "symmetry": "Eu (⊥ c)", "relative_intensity": 20, "raman_active": false, "kinetic_energy": "O 83%, Mo 17%"}, {"frequency_cm-1": 109, "symmetry": "A2g", "relative_intensity": null, "raman_active": false, "kinetic_energy": "La 98%"}, {"frequency_cm-1": 150, "symmetry": "Eg", "relative_intensity": null, "raman_active": true, "kinetic_energy": "La 87%"}, {"frequency_cm-1": 161, "symmetry": "Eu (⊥ c)", "relative_intensity": 13, "raman_active": false, "kinetic_energy": "La 51%, Mo 33%, O 16%"}, {"frequency_cm-1": 191, "symmetry": "A2u (∥ c)", "relative_intensity": 21, "raman_active": false, "kinetic_energy": "La 53%, O 23%, Mo 23%"}, {"frequency_cm-1": 203, "symmetry": "B2g", "relative_intensity": null, "raman_active": true, "kinetic_energy": "Mo 76%, O 24%", "motion": "shifts MoO₄ groups"}, {"frequency_cm-1": 212, "symmetry": "B1g", "relative_intensity": null, "raman_active": true, "kinetic_energy": "O 100%", "motion": "bends MoO₄ groups"}, {"frequency_cm-1": 243, "symmetry": "A2u (∥ c)", "relative_intensity": 2, "raman_active": false, "kinetic_energy": "O 86%", "motion": "bends MoO₄ groups"}, {"frequency_cm-1": 243, "symmetry": "B2u", "relative_intensity": null, "raman_active": false, "kinetic_energy": "O 100%", "motion": "turns MoO₄ groups"}, {"frequency_cm-1": 278, "symmetry": "Eg", "relative_intensity": null, "raman_active": true, "kinetic_energy": "O 85%", "motion": "turns MoO₄ groups"}, {"frequency_cm-1": 310, "symmetry": "B1u", "relative_intensity": null, "raman_active": false, "kinetic_energy": "O 100%", "motion": "bends MoO₄ groups"}, {"frequency_cm-1": 318, "symmetry": "A2g", "relative_intensity": null, "raman_active": false, "kinetic_energy": "O 98%", "motion": "turns MoO₄ groups"}, {"frequency_cm-1": 327, "symmetry": "Eu (⊥ c)", "relative_intensity": 70, "raman_active": false, "kinetic_energy": "O 89%", "motion": "stretches La–O"}, {"frequency_cm-1": 360, "symmetry": "Eg", "relative_intensity": null, "raman_active": true, "kinetic_energy": "O 97%", "motion": "bends MoO₄ groups"}, {"frequency_cm-1": 391, "symmetry": "A1g", "relative_intensity": null, "raman_active": true, "kinetic_energy": "O 100%", "motion": "bends MoO₄ groups"}, {"frequency_cm-1": 397, "symmetry": "B2g", "relative_intensity": null, "raman_active": true, "kinetic_energy": "O 93%", "motion": "bends MoO₄ groups"}, {"frequency_cm-1": 418, "symmetry": "A1u", "relative_intensity": null, "raman_active": false, "kinetic_energy": "O 100%", "motion": "bends MoO₄ groups"}, {"frequency_cm-1": 587, "symmetry": "Eu (⊥ c)", "relative_intensity": 100, "raman_active": false, "kinetic_energy": "O 91%", "motion": "stretches Mo–O antisymmetrically"}, {"frequency_cm-1": 633, "symmetry": "Eg", "relative_intensity": null, "raman_active": true, "kinetic_energy": "O 79%, Mo 20%", "motion": "stretches Mo–O antisymmetrically"}, {"frequency_cm-1": 668, "symmetry": "B2g", "relative_intensity": null, "raman_active": true, "kinetic_energy": "O 83%, Mo 17%", "motion": "stretches Mo–O antisymmetrically"}, {"frequency_cm-1": 682, "symmetry": "A2u (∥ c)", "relative_intensity": 83, "raman_active": false, "kinetic_energy": "O 69%, Mo 30%", "motion": "stretches Mo–O antisymmetrically"}, {"frequency_cm-1": 788, "symmetry": "A1g", "relative_intensity": null, "raman_active": true, "kinetic_energy": "O 100%", "motion": "stretches Mo–O symmetrically"}, {"frequency_cm-1": 789, "symmetry": "B1u", "relative_intensity": null, "raman_active": false, "kinetic_energy": "O 100%", "motion": "stretches Mo–O symmetrically"}]}, "ground_state": {"method": "r²SCAN+U", "program": "dft", "energy_above_hull_meV_per_atom": 38, "magnetic_order": "antiferromagnetic"}, "notes_on_the_results": {"notes": ["The second strongest line, at 682 cm⁻¹, is 83% as strong as the strongest, so a small error could make them change places.", "The Born charges, as means over directions and each element's atoms, are 4.58 for La, 5.31 for Mo and −2.47 for O. A line's dipole needn't follow from the mean Born charges, since their principal values run from −4.09 to −1.30 for O.", "The polar mode at 31 cm⁻¹ is so soft that a small error in the forces would move it far.", "The lowest vibration at Γ, at 19 cm⁻¹, is too near zero to tell whether the crystal would distort.", "The remaining notes are on the crystal's structure and ground state.", "The crystal's relaxation began in space group Pnc2 with 12 atoms in the primitive cell, and ended within 0.03 Å of the higher symmetry of space group P4/nbm.", "Another structure of this formula, one from Alexandria in space group C2/c, lies 28 meV per atom below the crystal."]}, "run_times": {"this_property": ["r²SCAN+U finite-difference Γ-point phonons with their ground state, 2 runs (12 atoms, spin-polarised): 3.9 min (128 k-points) and 26 min (504 k-points) on 16 vCPUs.", "r²SCAN+U single point with Berry-phase polarisation, 19 runs (12 atoms, 7×7×7 k-mesh, spin-polarised): 13 s to 2.0 min each on 16 vCPUs, summing to 16 min.", "HSE06 single point (12 atoms, 54 k-points, spin-polarised): 2.3 min on 16 vCPUs (AMD EPYC).", "HSE06 DFPT permittivity and Born charges with their ground state (12 atoms, 54 k-points, further k-points of its own for the field's response, spin-polarised): 12 min on 32 vCPUs (Intel Xeon).", "Together these used 19 vCPU-hours."]}}